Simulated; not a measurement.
{"formula": "CsAmCdPo3", "space_group": "Cmcm", "property": "electric field gradients and quadrupole couplings", "method": {"name": "r²SCAN+rVV10", "program": "dft", "known_error": "In our tests on 74 crystals, none a known magnet or with a U, 83 quadrupole couplings lay typically 10% from the measured ones, but small ones can be far off, and in four salts with nearly degenerate d orbitals Fe's Mössbauer splittings were mostly 1.6 to 3 times too large."}, "notes": ["The gradients are for atoms at rest. Vzz is the tensor's principal value of largest size. A coupling is the size of eQVzz/h, for the isotope's tabulated quadrupole moment Q (Stone, IAEA, INDC(NDS)-0833, 2021). A site's number counts its element's sites in the structure's order.", "Spin–orbit coupling is left out, which can move the gradients at and beside Am and Po. In our tests it moved some heavy elements' by next to nothing, and Bi's in Bi₂Se₃ by over half.", "We haven't compared a gradient at Po1 and Po2 with measurement, so the known error doesn't cover it.", "The gradients are those of the magnetic state, whose order, uneven filling of the orbitals or slight distortion can give a site a gradient or an asymmetry that the structure's symmetry forbids. Where it makes a site's atoms differ, the largest is given. An NQR line leaves out the hyperfine field of that order, which would split it.", "The remaining notes are on the crystal's structure and ground state.", "Nearly all the compounds of Am and Po from which the hull is built are copies of like elements' compounds, so a missing competing phase is likelier than usual.", "A partly filled 5f shell has several states in r²SCAN, and a calculation can end in one that is up to 0.1 eV per atom above the lowest, with another gap and another ranking of the magnetic orders. In our tests, r²SCAN's volumes for metals with moments on americium ran from 4 to 15% too large. In our tests against measurement, r²SCAN bound trivalent americium too weakly, by about 0.8 eV for each Am atom, and tetravalent by 0.4. So it can make americium divalent where it really isn't.", "The ground state's moments on americium are the spins alone, without the orbital moments that spin–orbit coupling brings. In trivalent americium, the usual kind, the orbital moment cancels the spin, so americium may really have no moment.", "DFT can miss strong correlation in the 5f bands of americium, so the real states at the Fermi level may be quite different.", "r²SCAN+rVV10 can give a metal moments that are too large, or that the real one lacks, and can choose the wrong order."], "caution": "The crystal's structure or ground state is in some doubt; see the notes after the results.", "structure": {"cell": {"a": 4.662, "b": 16.841, "c": 12.205}, "sites": [["Cs", "4c", 0, 0.2505, 0.25], ["Am", "4a", 0, 0, 0], ["Cd", "4c", 0, 0.541, 0.25], ["Po", "4c", 0, 0.9328, 0.25], ["Po", "8f", 0, 0.3698, 0.5471]], "relaxed_in": "r²SCAN+rVV10", "starting_structure": "a guess, made by putting other elements into another crystal's structure, with its cell estimated from like compounds, by learned potentials and a fit to DFT's volumes"}, "values": {"sites": {"Cs": {"Vzz_1e21_V_per_m2": 1.91, "asymmetry": 0.2, "Vzz_axis": "along a", "isotope": "133Cs", "quadrupole_coupling_size_MHz": 0.158, "highest_NQR_line_MHz": 0.034}, "Am": {"Vzz_1e21_V_per_m2": null}, "Cd": {"Vzz_1e21_V_per_m2": -4.27, "asymmetry": 0.36}, "Po1": {"Vzz_1e21_V_per_m2": -37.9, "asymmetry": 0.68}, "Po2": {"Vzz_1e21_V_per_m2": 47.8, "asymmetry": 0.03}}}, "ground_state": {"method": "r²SCAN+rVV10", "program": "dft", "energy_above_hull_meV_per_atom": 0, "magnetic_order": "antiferromagnetic", "kind_of_order_is_decided_in_this_method": false}, "notes_on_the_results": {"notes": ["In 10²¹ V/m², Vzz comes out as +5.34 (asymmetry 0.12) at Am. That isn't given as a value, since the f shell may be partly filled, and this calculation can't be relied on for which of its orbitals are filled.", "At Cd, Po1 and Po2, a coarser mesh of k-points may change the gradient by up to a quarter, or by 0.04 × 10²¹ V/m² where it is small.", "The remaining notes are on the crystal's structure and ground state.", "The magnetic order is undecided, since the lowest states are too close to rank with confidence.", "Spin–orbit coupling takes the ground state's density of states at the Fermi level from 0.43 to 0.55 per eV per atom."]}, "run_times": {"this_property": ["r²SCAN+rVV10 single point with electric field gradients, 2 runs (24 atoms, spin-polarised): 2.1 min (96 k-points) and 4.3 min (198 k-points) on 16 vCPUs (Intel Xeon)."]}}